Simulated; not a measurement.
{"formula": "Y3Ag3TiSe8", "space_group": "R-3m", "property": "Bader charges", "method": {"name": "r²SCAN+rVV10, with Bader's analysis of the density", "program": "our DFT code", "known_error": "In our tests on over 100 crystals, our DFT code's and VASP's mean charges of an element differed by 0.01 e in the median, and by about 0.3 e at most, in perchlorates, where our DFT code's match a calculation with all the electrons."}, "notes": ["Sites are numbered by element in the order of the structure's list, and are given only where an element's atoms differ by 0.05 e or more.", "A Bader charge is not an oxidation state: in a salt it's usually smaller, and in an alloy it also counts how the atoms share the space.", "Our own script averages the atoms' charges, and gives any maximum of the density on a bond between two like atoms of a non-metal or metalloid to those atoms.", "The remaining notes are on the crystal's structure and ground state.", "r²SCAN+rVV10 puts Cu's and Ag's filled d levels too high, so such a compound's gap is typically 0.6 to 1.1 eV too narrow, and can close."], "values": {"mean_charges_e": {"Ag": 0.45, "Y": 1.94, "Ti": 1.79, "Se": -1.12}, "charges_of_unlike_sites_e": {"Se1": -1.17, "Se2": -1.1}, "mean_basin_volumes_Å3": {"Ag": 19.4, "Y": 15.1, "Ti": 10.1, "Se": 31.6}}, "structure": {"cell": {"a": 8.063, "c": 19.621}, "sites": [["Ag", "9d", 0.5, 0, 0.5], ["Y", "9e", 0.5, 0, 0], ["Ti", "3a", 0, 0, 0], ["Se", "6c", 0, 0, 0.2502], ["Se", "18h", 0.1537, 0.8463, 0.0767]], "relaxed_in": "r²SCAN+rVV10", "starting_structure": "a calculated one from the Alexandria database"}, "ground_state": {"method": "r²SCAN+rVV10", "program": "our DFT code", "energy_above_hull_meV_per_atom": 77, "magnetic_order": "none"}, "run_times": {"this_property": ["Our DFT code, r²SCAN+rVV10 single point with Bader charges (15 atoms, 5×5×5 k-mesh): 49 s on 4 vCPUs (AMD EPYC)."]}}